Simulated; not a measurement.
{"formula": "ScI3", "space_group": "R-3", "property": "point defect", "of": {"defect": "interstitial Li"}, "method": {"name": "DD-RSH-CAM supercell at one k-point, with the atoms held where r²SCAN+rVV10 left them after a search in PBEsol, and corrected for its size", "program": "VASP 6.6.1, with our DFT code for the band gap and the permittivities, and pydefect 0.10.1 for the correction"}, "notes": ["Charges from +1 to −1 were calculated, in a supercell of 48 atoms whose images lie 12.9 Å apart. There, at one mean-value k-point, away from Γ, VASP relaxed eight defect structures with PBEsol, and then, with r²SCAN+rVV10, the best at each charge that the defect held. A relaxation stops, often at its first step in the second functional, once it is predicted to gain under 4 meV more in the first or 8 meV in the second, and that gain is counted. One that runs out of steps may have up to 50 meV left. The size correction (after Kumagai and Oba) uses a static permittivity of 5.0 to 10.1 by axis.", "Only its likeliest places were calculated, so a lower one may have been missed. Only the nearest neighbours are listed, so longer bonds may be left out.", "The remaining notes are on the crystal's structure and ground state.", "The gap of a halide in r²SCAN+rVV10 is typically 25 to 35% too narrow, by our tests.", "With spin–orbit coupling a gap in r²SCAN+rVV10 is usually too narrow, so it needn't be nearer the real one than the gap without."], "values": {"host_band_gap_eV": 3.98, "stable_charges": [1, 0], "further_charges_may_be_stable": true, "transition_levels": [{"charges": "+1/0", "above_valence_band_eV": 3.22, "below_conduction_band_eV": 0.76}]}, "structure": {"cell": {"a": 7.173, "c": 20.402}, "sites": [["Sc", "6c", 0, 0, 0.1664], ["I", "18f", 0.0007, 0.3459, 0.4182]], "relaxed_in": "r²SCAN+rVV10", "starting_structure": "a calculated one from the Materials Cloud three-dimensional crystals database, as copied in the data set Massive Atomic Diversity"}, "ground_state": {"method": "r²SCAN+rVV10", "program": "our DFT code", "energy_above_hull_meV_per_atom": 0, "magnetic_order": "none"}, "notes_on_the_results": {"notes": ["VASP then ran DD-RSH-CAM on two of the defect's structures and on the perfect cell, with the atoms held. Those are the states that were stable in r²SCAN or might become so, and the hybrid hasn't tested any other charge. The valence-band top is the perfect cell's highest level, moved by r²SCAN's step from its k-point to the true top, and the gap of 4.0 eV is DD-RSH-CAM's by our DFT code. These values leave out spin–orbit coupling, which narrows the ground state's gap by 0.35 eV. DD-RSH-CAM's share of exact exchange falls from 100% at short range to 20% at long range, which is the inverse of the crystal's electronic permittivity, and is half way between at 0.4 Å.", "As the Fermi level rises through the gap, the defect's charge goes from +1 to 0. (+1/0) lies 3.22 eV above the valence-band top and 0.76 eV below the conduction-band bottom. No negative state was found to be stable in the gap (but no starting structure put a second electron into the first one's distortion).", "Counting from the valence-band top, the study from r²SCAN+rVV10's energies, in HSE06's gap of 3.0 eV, has (+1/0) at 2.45 eV. That puts (+1/0) 0.59 eV below HSE06's conduction-band bottom. That study's energy at a charge of 0 isn't plain r²SCAN's, whose self-interaction tends to spread a carrier. The trapped electron's energy is taken from its orbital, as calculated in the same structure without that carrier.", "At a charge of +1, it has 6 I at 2.96 Å. At a charge of 0, with one unpaired electron and 94% of the atoms' spin on two Sc, it has 6 I at 2.92 to 3.00 Å.", "With self-interaction taken out, the study in r²SCAN traps an electron 0.59 eV from the conduction-band bottom, at a charge of 0. Methods can differ by half an eV or more on such a carrier, even on one structure."], "on_the_method": {"known_error": "This sort of defect wasn't checked systematically, but donors' levels deeper than 0.1 eV were 0.4 eV from measured ones on average, and anion vacancies' 0.2 eV."}}, "run_times": {"this_property": ["Our DFT code, r²SCAN DFPT permittivity and Born charges with their ground state (8 atoms, 4×4×4 k-mesh, further k-points of its own for the field's response): 17 s on 16 vCPUs (AMD EPYC).", "Our DFT code, RPA@r²SCAN dielectric matrix at one q-point with its ground state (8 atoms, 4 k-points, 1,264 empty bands, 150 eV screening cutoff): 42 s on 16 vCPUs (Intel Xeon).", "Our DFT code, DD-RSH-CAM single point (8 atoms, 50 k-points): 61 s on 16 vCPUs (Intel Xeon).", "Our DFT code, DD-RSH-CAM's screened stand-in single point with band energies (8 atoms, 50 k-points, bands at 3 k-points): 2.1 min on 16 vCPUs (Intel Xeon).", "Our DFT code, r²SCAN single point, 2 runs (8 atoms): 8 s (50 k-points) and 11 s (162 k-points) on 4 vCPUs (AMD EPYC).", "Our DFT code, r²SCAN single point with band energies, 3 runs (8 atoms, 50 k-points): from 12 s (bands at 19 k-points) to 16 s (bands at 41 k-points) on 4 vCPUs (AMD EPYC), summing to 41 s.", "Our DFT code, HSE06 single point with band energies (8 atoms, 50 k-points, bands at 3 k-points): 2.4 min on 16 vCPUs (Intel Xeon).", "Our DFT code, r²SCAN single point with band energies (8 atoms, 4×4×4 k-mesh, bands at 4 k-points): 8 s on 4 vCPUs (Intel Xeon).", "Our DFT code, r²SCAN DFPT Γ-point phonons, permittivity and Born charges with their ground state (8 atoms, 4×4×4 k-mesh, further k-points of its own for the field's response): 45 s on 16 vCPUs (Intel Xeon).", "pydefect, finite-size charge corrections, 15 runs: 2 to 4 s each on 4 vCPUs (AMD EPYC), summing to 41 s.", "Its runs, timed or not, include those on the perfect crystal, and the semilocal search for the defect's structures."]}}